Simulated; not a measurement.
{"formula": "Ba2P2Se6", "space_group": "R-3", "property": "relaxed structure and formation energy", "method": {"name": "r²SCAN+rVV10", "program": "dft"}, "notes": ["A learned potential took the relaxation's first steps, and DFT finished it. No distortion of lower symmetry was looked for, except any that an order of spins or orbitals brings, so the crystal may be unstable against one.", "The hull is built from a list of measured and predicted phases of these elements, in the same method. Most of those were relaxed by a learned potential and then loosely by DFT, which in a few left the potential's cell as it was.", "The formation energy is relative to bcc Ba, black P (measured enthalpies usually start from red P or else from white P, which lies higher) and trigonal Se.", "The gap in r²SCAN+rVV10 is typically 20 to 30% too narrow, by our tests."], "caution": "Some of these results are doubtful; see the notes after them.", "values": {"formation_energy_eV_per_atom": -1.165, "energy_above_hull_meV_per_atom": 50, "cohesive_energy_eV_per_atom": 3.94, "band_gap_eV": 1.57, "gap_is_direct": false, "least_direct_gap_eV": 1.82, "density_g_per_cm3": 4.77, "volume_Å3_per_atom": 28.21, "magnetic_order": "none", "dimensions_of_bonding": 3, "is_polar": false, "nearest_neighbours_Å": {"P–Se": 2.17, "Ba–Se": 3.37}, "neighbours": {"Ba": "12 Se at 3.37 to 3.94 Å [BaSe₁₂ cuboctahedron]", "P": "3 Se at 2.17 Å and 1 P at 2.20 Å", "Se": "1 P at 2.17 Å and 4 Ba at 3.37 to 3.94 Å"}, "shortest_distances_of_other_pairs_Å": {"Ba–P": 3.92}, "lowest_mixture_of_other_formulas": [{"formula": "Ba3P2Se8", "space_group": "P2_1/c", "share_of_atoms": 0.867, "formation_energy_eV_per_atom": -1.307, "structure_is_from": "the Materials Project"}, {"formula": "PSe", "space_group": "P2_1/c", "share_of_atoms": 0.133, "formation_energy_eV_per_atom": -0.082, "structure_is_from": "the Materials Project"}], "energy_above_that_mixture_meV_per_atom": -21}, "measured": ["Measured on BaPSe3 (P21/c): volume 28.68 Å³/atom (diffraction)."], "structure": {"cell": {"a": 7.075, "c": 19.526}, "sites": [["Ba", "6c", 0, 0, 0.243], ["P", "6c", 0, 0, 0.4436], ["Se", "18f", 0.0066, 0.4781, 0.7471]], "relaxed_in": "r²SCAN+rVV10", "before_relaxation": {"source": "a guess, made by putting other elements into another crystal's structure, and relaxing or resizing it with learned potentials", "space_group": "R-3", "cell": {"a": 7, "c": 20.437}, "sites": [["Ba", "6c", 0, 0, 0.2282], ["P", "6c", 0, 0, 0.4457], ["Se", "18f", 0.0106, 0.4909, 0.7498]]}}, "notes_on_the_results": {"notes": ["Through its 12 Se, Ba shares faces with 6 Ba and 1 P, edges with 3 P, and corners with 12 Ba and 3 P. Through its 3 Se, P shares a face with 1 Ba, edges with 3 Ba, and corners with 3 Ba.", "The strongest bonds, judged by their lengths, form layers, but the longer bonds between those add up to enough for the network to count as three-dimensional. They wouldn't if all were about 0.1 Å longer, so calling it three-dimensional says little about how firmly the layers hold.", "The crystal lies 50 meV per atom above another structure of this formula, a measured one (COD 1536191) in space group P2_1/c. That structure has a formation energy of −1.215 eV per atom and 28.7 Å³ per atom, and is listed with 20 atoms in its primitive cell. On its own mesh of k-points, that structure's gap is 2.6 eV in r²SCAN+rVV10.", "No moments survive from a start with parallel spins.", "The band gap is indirect, from a point near k = (0, 0.28, 0.56) to the zone-boundary point k = (0, 0, 1.5). The least direct gap lies at Γ. Here k is in the reciprocal axes of the conventional cell."], "on_the_method": {"known_error": "On compounds with a large volume per atom in our tests, it missed measured formation enthalpies by 0.06 eV per atom and volumes by 1.7% on average. Its competing phases and elements may have used any of our builds. Put on one zero, their energies agreed within 0.13 meV per atom in nine of ten, but about one magnetic run in fifty ended in another state."}}, "run_times": {"relaxation_and_ground_state": ["The learned potential PET-MAD, first guess at the structure, which DFT may not use (10 atoms): 17 s on 4 vCPUs (AMD EPYC).", "r²SCAN+rVV10 single point (10 atoms, 50 k-points, spin-polarised): 15 s on 4 vCPUs (AMD EPYC).", "r²SCAN+rVV10 relaxation, 2 runs (10 atoms): 9 s (50 k-points, 8 steps) and 9 s (162 k-points, 2 steps) on 16 vCPUs (AMD EPYC).", "r²SCAN+rVV10 single point with band energies, 2 runs (10 atoms, 50 k-points): 12 s (bands at 21 k-points) and 18 s (bands at 41 k-points) on 4 vCPUs (AMD EPYC).", "Together these used 8.9 vCPU-minutes."]}}